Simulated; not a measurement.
{"material": "amorphous Si₀.₇Al₀.₃O₁.₈₅ on GaAs", "family": "amorphous insulators on silicon, germanium and other cubic channels", "design": {"channel": "GaAs", "host": "Si", "guest": "Al", "share": 0.3, "nitrogen": 0}, "what": "one periodic stack of amorphous Si₀.₇Al₀.₃O₁.₈₅ and GaAs(001), with two interfaces", "formula": "Al16Ga48As40O110Si37", "method": "A stack is periodic, with two abrupt interfaces on GaAs(001), and has no native oxide, interlayer, hydrogen or fixed charge. Both of the channel's faces end in Ga. The insulator has just enough extra anions to take the electrons of the faces' cut bonds. The insulator was melted and quenched between the faces by the learned potential PET-MAD, with every mass set to 25 u, under restraints that keep the channel whole, its back bonds free of anions, the anions apart and the film unpolarised. Then r²SCAN relaxed it for up to about eight steps at one k-point, with the channel's inner planes held, and lined up the two sides by the potentials at their atoms. The insulator's edges are medians over 6 cells of the glass alone, which PET-MAD quenched and r²SCAN relaxed. They are from PBE0 with 1/ε∞ of exact exchange, in one snapshot of PET-MAD's zero-point and 300 K vibrations. The channel's edges are HSE06's at r²SCAN's lattice, with the valence edge raised as spin–orbit coupling raises r²SCAN's. The code is our DFT code, but for the channel's lattice and spin–orbit shift and the glass's ε∞, which are VASP's.", "check_against_measurements": {"summary": "This method failed its check, against internal photoemission from one group on 12 channels and photoemission from seven groups on silicon. Between channels, a change in the insulator's conduction edge over the channel's valence edge was 0.68 eV off (root mean square), where 0.5 was allowed and predicting no change gives 0.70. A change of insulator was 0.69 eV off for electrons, against 0.64, and 0.87 for holes, against 0.92. Without silica, both were about twice as far off as predicting no change. Against internal photoemission, the conduction edges of insulators other than silica lay 0.5 eV too low on silicon, on average, and 0.5 eV too high on germanium. Barriers for holes were 0.7 eV too high on average, and Al₂O₃'s and HfO₂'s on silicon 0.9 to 2.3 eV too high. Nine of the alloy channels weren't compared, SiGe among them. The channel's gap, which the barrier for electrons subtracts, is unchecked, as are the density, the permittivity and the bonds.", "properties": {}}, "caveats": ["The potential feels no long-range field, and it sets where the ions near the interface end up, and so the interface's dipole. Melting eight pairs again in r²SCAN moved their mean barriers by up to 0.7 eV, and the standard errors leave that out.", "A stack has a gap if r²SCAN gives it over 0.3 eV at its one k-point. The others are averaged in, and the mean is unsound if they are the majority.", "By our own rule, a cell is partly crystallised if its cations' strongest Bragg peak is over half a perfect crystal's. Glassy ones have 0.15 to 0.4 of it, and some lie between.", "The hybrid's gaps of these glasses can miss those of real films by about 2 eV either way. Silica's is 9.9 eV against a measured 8.9 (Afanas'ev and Stesmans, 2000)."], "this_stack": {"electron_barrier_ev": 4.535, "hole_barrier_ev": 3.169, "r2scan_gap_at_one_k_point_ev": 1.339}, "mean_of_all_stacks": {"electron_barrier_ev": 3.763, "hole_barrier_ev": 3.944, "percent_with_a_gap": 90.0}, "partly_crystallised": false, "strongest_bragg_peak_of_the_cations": 0.136, "mean_atom_of_the_channel_faces": {"bonds_to_insulator_anions": 1.938, "bonds_to_insulator_cations": 0.125, "bonds_along_the_face": 0.0, "share_with_under_four_bonds": 0.125}, "largest_force_left_ev_angstrom": 0.559, "quench_ps": 13.8, "structure_from_learned_potential": {"lattice_angstrom": [[11.336, 0.0, 0.0], [0.0, 11.336, 0.0], [0.0, 0.0, 34.026]], "sites_fractional": [["Ga", 0.0066, 0.0251, 0.4173], ["Ga", 0.2126, 0.2325, 0.416], ["Ga", 0.0503, 0.5355, 0.4173], ["Ga", 0.2591, 0.7637, 0.4011], ["Ga", 0.4884, 0.9915, 0.404], ["Ga", 0.7092, 0.2107, 0.4222], ["Ga", 0.5082, 0.5073, 0.4207], ["Ga", 0.7087, 0.7011, 0.4098], ["As", 0.1289, 0.3834, 0.3737], ["As", 0.3661, 0.135, 0.3733], ["As", 0.1141, 0.8866, 0.3721], ["As", 0.3848, 0.6192, 0.3725], ["As", 0.6195, 0.3666, 0.3795], ["As", 0.864, 0.1283, 0.3773], ["As", 0.6314, 0.8682, 0.3727], ["As", 0.8839, 0.6222, 0.3788], ["Ga", 0.9945, 0.2528, 0.3343], ["Ga", 0.2479, 0.0026, 0.332], ["Ga", 0.9978, 0.7512, 0.333], ["Ga", 0.2553, 0.5008, 0.3315], ["Ga", 0.5001, 0.2535, 0.3332], ["Ga", 0.7554, 0.0017, 0.3325], ["Ga", 0.5003, 0.7486, 0.331], ["Ga", 0.7512, 0.4921, 0.336], ["As", 0.125, 0.125, 0.2915], ["As", 0.375, 0.375, 0.2915], ["As", 0.125, 0.625, 0.2915], ["As", 0.375, 0.875, 0.2915], ["As", 0.625, 0.125, 0.2915], ["As", 0.875, 0.375, 0.2915], ["As", 0.625, 0.625, 0.2915], ["As", 0.875, 0.875, 0.2915], ["Ga", 0.0, 0.0, 0.2499], ["Ga", 0.25, 0.25, 0.2499], ["Ga", 0.0, 0.5, 0.2499], ["Ga", 0.25, 0.75, 0.2499], ["Ga", 0.5, 0.0, 0.2499], ["Ga", 0.75, 0.25, 0.2499], ["Ga", 0.5, 0.5, 0.2499], ["Ga", 0.75, 0.75, 0.2499], ["As", 0.125, 0.375, 0.2082], ["As", 0.375, 0.125, 0.2082], ["As", 0.125, 0.875, 0.2082], ["As", 0.375, 0.625, 0.2082], ["As", 0.625, 0.375, 0.2082], ["As", 0.875, 0.125, 0.2082], ["As", 0.625, 0.875, 0.2082], ["As", 0.875, 0.625, 0.2082], ["Ga", 0.0, 0.25, 0.1666], ["Ga", 0.25, 0.0, 0.1666], ["Ga", 0.0, 0.75, 0.1666], ["Ga", 0.25, 0.5, 0.1666], ["Ga", 0.5, 0.25, 0.1666], ["Ga", 0.75, 0.0, 0.1666], ["Ga", 0.5, 0.75, 0.1666], ["Ga", 0.75, 0.5, 0.1666], ["As", 0.125, 0.125, 0.1249], ["As", 0.375, 0.375, 0.1249], ["As", 0.125, 0.625, 0.1249], ["As", 0.375, 0.875, 0.1249], ["As", 0.625, 0.125, 0.1249], ["As", 0.875, 0.375, 0.1249], ["As", 0.625, 0.625, 0.1249], ["As", 0.875, 0.875, 0.1249], ["Ga", 0.9972, 0.0073, 0.0832], ["Ga", 0.2493, 0.251, 0.0778], ["Ga", 0.0042, 0.4952, 0.0827], ["Ga", 0.2509, 0.7462, 0.0876], ["Ga", 0.5121, 0.0078, 0.0781], ["Ga", 0.7454, 0.2495, 0.0808], ["Ga", 0.4955, 0.5058, 0.0832], ["Ga", 0.7427, 0.7556, 0.0818], ["As", 0.1159, 0.3781, 0.0343], ["As", 0.3949, 0.1441, 0.0367], ["As", 0.1359, 0.8804, 0.051], ["As", 0.3675, 0.6331, 0.0434], ["As", 0.6259, 0.3901, 0.0418], ["As", 0.8759, 0.128, 0.0361], ["As", 0.6355, 0.8799, 0.0328], ["As", 0.8778, 0.6282, 0.0478], ["Ga", 0.9578, 0.2813, 0.9905], ["Ga", 0.2964, 0.9665, 0.011], ["Ga", 0.0118, 0.7548, 0.0124], ["Ga", 0.2339, 0.5296, 0.9969], ["Ga", 0.4882, 0.3183, 0.9919], ["Ga", 0.8134, 0.9693, 0.9891], ["Ga", 0.4443, 0.8012, 0.0037], ["Ga", 0.7626, 0.5106, 0.0021], ["O", 0.6124, 0.7064, 0.9043], ["Si", 0.1505, 0.7197, 0.4807], ["Si", 0.4119, 0.9537, 0.6726], ["Si", 0.4367, 0.7134, 0.7195], ["Si", 0.6826, 0.1128, 0.5556], ["O", 0.0989, 0.6455, 0.9858], ["O", 0.7058, 0.593, 0.5304], ["O", 0.9697, 0.2907, 0.8113], ["O", 0.2457, 0.2291, 0.671], ["Si", 0.3067, 0.2615, 0.6309], ["O", 0.1008, 0.6541, 0.6977], ["O", 0.5712, 0.3293, 0.9476], ["Si", 0.8362, 0.2692, 0.5081], ["Si", 0.504, 0.101, 0.4832], ["O", 0.1662, 0.5741, 0.5857], ["O", 0.4085, 0.9408, 0.8517], ["Si", 0.0148, 0.6392, 0.7365], ["O", 0.9325, 0.6774, 0.6373], ["O", 0.1115, 0.4073, 0.5333], ["Si", 0.4279, 0.0677, 0.8312], ["O", 0.4006, 0.4318, 0.4516], ["O", 0.1941, 0.8542, 0.8546], ["Si", 0.3395, 0.1065, 0.7446], ["O", 0.2362, 0.1529, 0.9197], ["Si", 0.9581, 0.9075, 0.4982], ["Al", 0.9987, 0.4014, 0.706], ["O", 0.8901, 0.1104, 0.8588], ["Si", 0.8179, 0.8236, 0.7529], ["O", 0.6232, 0.8073, 0.5411], ["O", 0.9419, 0.519, 0.7327], ["O", 0.757, 0.0818, 0.6639], ["O", 0.9902, 0.049, 0.7866], ["O", 0.2744, 0.5724, 0.6525], ["O", 0.1308, 0.2581, 0.8622], ["O", 0.976, 0.2584, 0.4967], ["O", 0.5827, 0.0899, 0.4416], ["Si", 0.8543, 0.0002, 0.686], ["O", 0.3848, 0.7405, 0.8863], ["Si", 0.2147, 0.5698, 0.6955], ["Si", 0.6008, 0.2468, 0.8305], ["O", 0.9586, 0.2313, 0.9398], ["Si", 0.8358, 0.7792, 0.6412], ["O", 0.5842, 0.1101, 0.5218], ["O", 0.786, 0.5071, 0.6019], ["Al", 0.3447, 0.4516, 0.9283], ["Si", 0.1049, 0.9318, 0.5664], ["O", 0.7907, 0.9269, 0.721], ["O", 0.095, 0.0221, 0.604], ["O", 0.8041, 0.383, 0.5346], ["O", 0.561, 0.1092, 0.841], ["Si", 0.1327, 0.6001, 0.8171], ["Si", 0.8628, 0.2479, 0.8405], ["Si", 0.7283, 0.6503, 0.9261], ["O", 0.92, 0.9711, 0.458], ["O", 0.8885, 0.9053, 0.6508], ["O", 0.2118, 0.3174, 0.7914], ["Si", 0.2586, 0.232, 0.8813], ["O", 0.9198, 0.4026, 0.6615], ["Si", 0.7928, 0.4509, 0.6487], ["O", 0.0527, 0.0053, 0.9171], ["O", 0.4044, 0.4826, 0.7788], ["O", 0.2622, 0.8085, 0.4827], ["O", 0.99, 0.5138, 0.9185], ["Si", 0.0789, 0.3562, 0.4908], ["O", 0.0646, 0.7603, 0.913], ["Si", 0.6837, 0.6616, 0.6981], ["O", 0.6277, 0.6021, 0.4402], ["O", 0.8035, 0.1574, 0.5367], ["O", 0.849, 0.3998, 0.9735], ["Si", 0.3583, 0.3403, 0.4844], ["O", 0.4735, 0.5308, 0.9115], ["Si", 0.2666, 0.5077, 0.6113], ["Al", 0.5852, 0.6832, 0.5132], ["Al", 0.6485, 0.0526, 0.6319], ["O", 0.3245, 0.3507, 0.8923], ["O", 0.1969, 0.105, 0.7387], ["O", 0.2141, 0.3112, 0.4728], ["O", 0.4212, 0.9866, 0.4861], ["O", 0.5223, 0.9834, 0.6442], ["O", 0.2334, 0.3711, 0.6113], ["O", 0.9553, 0.8871, 0.8635], ["O", 0.4198, 0.2135, 0.4768], ["O", 0.1691, 0.6142, 0.5105], ["O", 0.3922, 0.0549, 0.7849], ["Si", 0.0677, 0.7987, 0.866], ["O", 0.8326, 0.9971, 0.9342], ["Si", 0.1859, 0.0268, 0.9336], ["O", 0.3186, 0.6258, 0.7228], ["O", 0.8362, 0.8789, 0.5216], ["O", 0.3775, 0.8735, 0.4234], ["O", 0.1119, 0.6182, 0.7707], ["O", 0.4149, 0.8221, 0.6903], ["O", 0.2821, 0.9282, 0.919], ["Al", 0.5986, 0.4192, 0.9077], ["O", 0.5438, 0.6393, 0.7001], ["O", 0.4775, 0.5791, 0.5215], ["O", 0.2988, 0.1509, 0.6], ["Al", 0.5822, 0.3188, 0.6141], ["O", 0.7399, 0.2387, 0.8163], ["O", 0.9295, 0.8534, 0.9788], ["O", 0.8118, 0.7805, 0.5904], ["O", 0.3567, 0.4075, 0.9784], ["O", 0.0463, 0.2673, 0.7275], ["O", 0.5014, 0.7667, 0.4781], ["O", 0.0259, 0.7855, 0.4847], ["O", 0.8164, 0.8778, 0.7962], ["O", 0.448, 0.7384, 0.7657], ["O", 0.1682, 0.4358, 0.7055], ["O", 0.703, 0.6301, 0.9727], ["O", 0.7556, 0.2649, 0.4691], ["Al", 0.3653, 0.6223, 0.7852], ["O", 0.7085, 0.9863, 0.5788], ["O", 0.6297, 0.1751, 0.5952], ["Si", 0.2414, 0.0234, 0.6075], ["Al", 0.3734, 0.3387, 0.7837], ["Si", 0.104, 0.3334, 0.8224], ["Al", 0.9597, 0.6938, 0.5875], ["Si", 0.4595, 0.4774, 0.5521], ["O", 0.2509, 0.9397, 0.567], ["O", 0.9449, 0.7608, 0.7427], ["Si", 0.0989, 0.545, 0.5454], ["O", 0.9694, 0.0621, 0.7012], ["O", 0.712, 0.7576, 0.6625], ["O", 0.6938, 0.3502, 0.6447], ["O", 0.2316, 0.5507, 0.9394], ["O", 0.098, 0.472, 0.8329], ["Si", 0.4778, 0.6786, 0.9159], ["O", 0.2935, 0.9612, 0.6459], ["O", 0.9658, 0.5868, 0.5513], ["O", 0.3832, 0.3745, 0.5295], ["O", 0.3947, 0.5234, 0.5906], ["O", 0.1235, 0.118, 0.4337], ["Al", 0.8769, 0.4161, 0.9195], ["O", 0.7455, 0.545, 0.681], ["O", 0.5937, 0.3398, 0.8657], ["O", 0.5908, 0.4188, 0.569], ["O", 0.0418, 0.6872, 0.8391], ["O", 0.8333, 0.7369, 0.9163], ["Al", 0.038, 0.1114, 0.7436], ["O", 0.0264, 0.454, 0.4616], ["O", 0.735, 0.5083, 0.9105], ["Al", 0.9259, 0.8589, 0.9242], ["O", 0.2672, 0.6379, 0.823], ["Al", 0.9307, 0.1054, 0.9117], ["O", 0.3342, 0.1603, 0.8492], ["Al", 0.9083, 0.9789, 0.822], ["Si", 0.7433, 0.8567, 0.5568], ["Si", 0.3947, 0.8527, 0.472], ["O", 0.5071, 0.2777, 0.7973], ["Al", 0.2039, 0.2746, 0.7183], ["O", 0.7257, 0.7167, 0.7398], ["Al", 0.0874, 0.6144, 0.9346], ["O", 0.1806, 0.0256, 0.9802], ["O", 0.0472, 0.983, 0.5255], ["Si", 0.7331, 0.4848, 0.5585], ["O", 0.4438, 0.3003, 0.6308], ["O", 0.3535, 0.2523, 0.7394], ["Si", 0.3191, 0.8647, 0.8778], ["O", 0.0526, 0.8031, 0.5717], ["O", 0.1554, 0.6634, 0.4349], ["O", 0.8524, 0.3274, 0.8788], ["O", 0.446, 0.7162, 0.9594], ["O", 0.4081, 0.0444, 0.7087]]}, "structure_after_r2scan": {"lattice_angstrom": [[11.336, 0.0, 0.0], [0.0, 11.336, 0.0], [0.0, 0.0, 34.026]], "sites_fractional": [["Ga", 0.0053, 0.0208, 0.4186], ["Ga", 0.2127, 0.2252, 0.4163], ["Ga", 0.0475, 0.5284, 0.4177], ["Ga", 0.2583, 0.759, 0.4022], ["Ga", 0.4887, 0.9862, 0.405], ["Ga", 0.7093, 0.2056, 0.423], ["Ga", 0.5081, 0.5033, 0.4221], ["Ga", 0.7097, 0.6978, 0.4108], ["As", 0.1297, 0.3786, 0.3742], ["As", 0.3665, 0.1304, 0.374], ["As", 0.1142, 0.8833, 0.3733], ["As", 0.3848, 0.6157, 0.3736], ["As", 0.6197, 0.3632, 0.3805], ["As", 0.8642, 0.1255, 0.3779], ["As", 0.6316, 0.8647, 0.3731], ["As", 0.8834, 0.6187, 0.3789], ["Ga", 0.994, 0.2511, 0.3347], ["Ga", 0.2465, 0.0003, 0.3324], ["Ga", 0.9968, 0.7498, 0.3334], ["Ga", 0.2541, 0.4988, 0.332], ["Ga", 0.499, 0.2519, 0.3337], ["Ga", 0.7545, 0.0003, 0.3329], ["Ga", 0.4987, 0.7466, 0.3315], ["Ga", 0.7493, 0.4902, 0.3364], ["As", 0.125, 0.125, 0.2915], ["As", 0.375, 0.375, 0.2915], ["As", 0.125, 0.625, 0.2915], ["As", 0.375, 0.875, 0.2915], ["As", 0.625, 0.125, 0.2915], ["As", 0.875, 0.375, 0.2915], ["As", 0.625, 0.625, 0.2915], ["As", 0.875, 0.875, 0.2915], ["Ga", 0.0, 0.0, 0.2499], ["Ga", 0.25, 0.25, 0.2499], ["Ga", 0.0, 0.5, 0.2499], ["Ga", 0.25, 0.75, 0.2499], ["Ga", 0.5, 0.0, 0.2499], ["Ga", 0.75, 0.25, 0.2499], ["Ga", 0.5, 0.5, 0.2499], ["Ga", 0.75, 0.75, 0.2499], ["As", 0.125, 0.375, 0.2082], ["As", 0.375, 0.125, 0.2082], ["As", 0.125, 0.875, 0.2082], ["As", 0.375, 0.625, 0.2082], ["As", 0.625, 0.375, 0.2082], ["As", 0.875, 0.125, 0.2082], ["As", 0.625, 0.875, 0.2082], ["As", 0.875, 0.625, 0.2082], ["Ga", 0.0, 0.25, 0.1666], ["Ga", 0.25, 0.0, 0.1666], ["Ga", 0.0, 0.75, 0.1666], ["Ga", 0.25, 0.5, 0.1666], ["Ga", 0.5, 0.25, 0.1666], ["Ga", 0.75, 0.0, 0.1666], ["Ga", 0.5, 0.75, 0.1666], ["Ga", 0.75, 0.5, 0.1666], ["As", 0.125, 0.125, 0.1249], ["As", 0.375, 0.375, 0.1249], ["As", 0.125, 0.625, 0.1249], ["As", 0.375, 0.875, 0.1249], ["As", 0.625, 0.125, 0.1249], ["As", 0.875, 0.375, 0.1249], ["As", 0.625, 0.625, 0.1249], ["As", 0.875, 0.875, 0.1249], ["Ga", 0.9969, 0.0058, 0.0844], ["Ga", 0.247, 0.2541, 0.0795], ["Ga", 0.0023, 0.496, 0.0828], ["Ga", 0.2595, 0.7423, 0.0866], ["Ga", 0.5071, 0.0013, 0.0795], ["Ga", 0.7457, 0.2478, 0.0815], ["Ga", 0.496, 0.5016, 0.0845], ["Ga", 0.7438, 0.7569, 0.0829], ["As", 0.115, 0.3778, 0.0353], ["As", 0.3937, 0.1441, 0.0375], ["As", 0.13, 0.8699, 0.0515], ["As", 0.3742, 0.623, 0.0418], ["As", 0.6176, 0.3801, 0.0429], ["As", 0.8775, 0.1271, 0.0375], ["As", 0.643, 0.8841, 0.0335], ["As", 0.8717, 0.6261, 0.0474], ["Ga", 0.9546, 0.283, 0.9928], ["Ga", 0.2461, 0.01, 0.0177], ["Ga", 0.0057, 0.7489, 0.0113], ["Ga", 0.2297, 0.5257, 0.996], ["Ga", 0.4793, 0.316, 0.9912], ["Ga", 0.8232, 0.9758, 0.9889], ["Ga", 0.5265, 0.7271, 0.0031], ["Ga", 0.7495, 0.505, 0.005], ["O", 0.6018, 0.7069, 0.9058], ["Si", 0.1469, 0.7141, 0.4801], ["Si", 0.4091, 0.95, 0.6724], ["Si", 0.432, 0.7088, 0.7192], ["Si", 0.6813, 0.1056, 0.5557], ["O", 0.0968, 0.6397, 0.9866], ["O", 0.7041, 0.5844, 0.5318], ["O", 0.9648, 0.2906, 0.8145], ["O", 0.241, 0.219, 0.6688], ["Si", 0.3023, 0.2537, 0.6288], ["O", 0.0956, 0.6462, 0.6984], ["O", 0.5655, 0.3259, 0.9481], ["Si", 0.8357, 0.2612, 0.5088], ["Si", 0.5024, 0.0946, 0.4836], ["O", 0.1674, 0.5692, 0.5845], ["O", 0.4017, 0.939, 0.8523], ["Si", 0.0106, 0.6315, 0.7373], ["O", 0.9297, 0.6652, 0.6373], ["O", 0.1095, 0.401, 0.5334], ["Si", 0.4209, 0.0662, 0.8314], ["O", 0.4016, 0.4253, 0.4526], ["O", 0.1837, 0.8563, 0.8572], ["Si", 0.3341, 0.1019, 0.7444], ["O", 0.2518, 0.1665, 0.924], ["Si", 0.9533, 0.9001, 0.4983], ["Al", 0.9937, 0.3939, 0.707], ["O", 0.8778, 0.1069, 0.8578], ["Si", 0.8135, 0.8154, 0.754], ["O", 0.6198, 0.7967, 0.543], ["O", 0.9385, 0.5108, 0.7341], ["O", 0.7566, 0.0681, 0.6634], ["O", 0.9877, 0.0442, 0.7886], ["O", 0.2693, 0.5647, 0.6521], ["O", 0.1251, 0.2607, 0.8672], ["O", 0.9751, 0.2506, 0.4973], ["O", 0.5824, 0.0831, 0.4424], ["Si", 0.852, 0.9893, 0.6872], ["O", 0.37, 0.7424, 0.8886], ["Si", 0.21, 0.563, 0.6949], ["Si", 0.5917, 0.2472, 0.8307], ["O", 0.9459, 0.2383, 0.9413], ["Si", 0.835, 0.7685, 0.6422], ["O", 0.5817, 0.1049, 0.5224], ["O", 0.782, 0.4958, 0.6032], ["Al", 0.3368, 0.4502, 0.927], ["Si", 0.1005, 0.9234, 0.5667], ["O", 0.786, 0.9195, 0.7226], ["O", 0.0917, 0.0137, 0.6044], ["O", 0.803, 0.3732, 0.536], ["O", 0.5533, 0.1098, 0.8425], ["Si", 0.1277, 0.5981, 0.8183], ["Si", 0.8527, 0.2458, 0.8407], ["Si", 0.7093, 0.6441, 0.9293], ["O", 0.9154, 0.9661, 0.4585], ["O", 0.8922, 0.8907, 0.6541], ["O", 0.2079, 0.312, 0.7967], ["Si", 0.2586, 0.2347, 0.8821], ["O", 0.9138, 0.3923, 0.663], ["Si", 0.7869, 0.441, 0.65], ["O", 0.0617, 0.0333, 0.909], ["O", 0.3918, 0.4799, 0.7784], ["O", 0.2583, 0.8037, 0.4822], ["O", 0.9802, 0.5051, 0.9231], ["Si", 0.0775, 0.3487, 0.4909], ["O", 0.0521, 0.7565, 0.9146], ["Si", 0.6798, 0.6532, 0.699], ["O", 0.6279, 0.5993, 0.4412], ["O", 0.8029, 0.1478, 0.5369], ["O", 0.8392, 0.3968, 0.9777], ["Si", 0.3568, 0.3331, 0.4848], ["O", 0.4664, 0.5333, 0.9144], ["Si", 0.2651, 0.5015, 0.6104], ["Al", 0.583, 0.6738, 0.5142], ["Al", 0.648, 0.0428, 0.6311], ["O", 0.3281, 0.3549, 0.8891], ["O", 0.1923, 0.0954, 0.7385], ["O", 0.213, 0.3061, 0.4733], ["O", 0.4208, 0.9794, 0.487], ["O", 0.5202, 0.9788, 0.6443], ["O", 0.2298, 0.3651, 0.6105], ["O", 0.9428, 0.8822, 0.8673], ["O", 0.4171, 0.2057, 0.4769], ["O", 0.1647, 0.6083, 0.5098], ["O", 0.3884, 0.053, 0.785], ["Si", 0.0593, 0.797, 0.8676], ["O", 0.8398, 0.9985, 0.9342], ["Si", 0.1842, 0.0429, 0.9317], ["O", 0.3129, 0.622, 0.7221], ["O", 0.8317, 0.8684, 0.5218], ["O", 0.3793, 0.8671, 0.4239], ["O", 0.1069, 0.6112, 0.7719], ["O", 0.4134, 0.8186, 0.6903], ["O", 0.2772, 0.9374, 0.9204], ["Al", 0.5888, 0.4171, 0.9083], ["O", 0.5394, 0.6326, 0.701], ["O", 0.4774, 0.5672, 0.5215], ["O", 0.2937, 0.1434, 0.598], ["Al", 0.5792, 0.3094, 0.6146], ["O", 0.7309, 0.2407, 0.816], ["O", 0.9304, 0.8546, 0.979], ["O", 0.8102, 0.7753, 0.5917], ["O", 0.3484, 0.4047, 0.9774], ["O", 0.0436, 0.2604, 0.7285], ["O", 0.4965, 0.7579, 0.4799], ["O", 0.0219, 0.7791, 0.4845], ["O", 0.8131, 0.8697, 0.7977], ["O", 0.4407, 0.7341, 0.7655], ["O", 0.1634, 0.4285, 0.705], ["O", 0.6634, 0.6261, 0.9771], ["O", 0.7535, 0.2594, 0.4701], ["Al", 0.3542, 0.6199, 0.7841], ["O", 0.7052, 0.9783, 0.5791], ["O", 0.6308, 0.1678, 0.5956], ["Si", 0.2378, 0.0159, 0.6068], ["Al", 0.3618, 0.3366, 0.7836], ["Si", 0.0991, 0.3325, 0.8262], ["Al", 0.9557, 0.6855, 0.5875], ["Si", 0.4583, 0.467, 0.5523], ["O", 0.2465, 0.9301, 0.567], ["O", 0.941, 0.753, 0.7443], ["Si", 0.0965, 0.5388, 0.5449], ["O", 0.9647, 0.0537, 0.7032], ["O", 0.7109, 0.7481, 0.6635], ["O", 0.6864, 0.3416, 0.647], ["O", 0.2244, 0.5483, 0.9384], ["O", 0.0934, 0.4719, 0.8362], ["Si", 0.4653, 0.6813, 0.9166], ["O", 0.291, 0.9565, 0.6456], ["O", 0.9632, 0.5788, 0.5515], ["O", 0.3814, 0.3639, 0.5303], ["O", 0.3952, 0.5149, 0.5911], ["O", 0.1235, 0.1121, 0.4352], ["Al", 0.8737, 0.3995, 0.9231], ["O", 0.7414, 0.5357, 0.6826], ["O", 0.5891, 0.3391, 0.8664], ["O", 0.5891, 0.4084, 0.5694], ["O", 0.0361, 0.6863, 0.8403], ["O", 0.8186, 0.7281, 0.9254], ["Al", 0.0347, 0.1045, 0.7448], ["O", 0.023, 0.4455, 0.4618], ["O", 0.7234, 0.5039, 0.9163], ["Al", 0.9107, 0.8506, 0.9238], ["O", 0.2619, 0.6379, 0.8239], ["Al", 0.929, 0.1129, 0.9095], ["O", 0.3232, 0.1531, 0.8503], ["Al", 0.9007, 0.9754, 0.8227], ["Si", 0.7401, 0.8479, 0.5575], ["Si", 0.3926, 0.846, 0.4725], ["O", 0.4943, 0.2769, 0.7989], ["Al", 0.1979, 0.2661, 0.7151], ["O", 0.7218, 0.7082, 0.7409], ["Al", 0.0794, 0.6088, 0.935], ["O", 0.152, 0.0396, 0.9779], ["O", 0.0411, 0.9748, 0.5262], ["Si", 0.7305, 0.4748, 0.5594], ["O", 0.4395, 0.2907, 0.6299], ["O", 0.3422, 0.2487, 0.7396], ["Si", 0.31, 0.8695, 0.8793], ["O", 0.0488, 0.7949, 0.5725], ["O", 0.1523, 0.6575, 0.4346], ["O", 0.8423, 0.318, 0.881], ["O", 0.4362, 0.7311, 0.9599], ["O", 0.4048, 0.0413, 0.7087]]}, "definitions": "The barrier for holes is the channel's valence edge less the insulator's, and that for electrons is the insulator's conduction edge less the channel's. By our own rule, the glass's valence edge passes over one filled level for every 20 anions, which in oxides usually puts it 0.2 to 0.7 eV under the highest, and with nitrogen can put it further. Its conduction edge passes over up to as many empty levels that are spread over fewer than ten atoms.", "run_times": ["r²SCAN and HSE06 on the channel's crystal in our DFT code (8 atoms): 46 s on 16 vCPUs (Intel Xeon).", "melt, quench and vibrations of the glass with PET-MAD, 6 runs (114 atoms): 998 to 3,211 s each on 4 vCPUs (AMD EPYC, Intel Xeon).", "r²SCAN relaxation of the glass in our DFT code, 6 runs (114 atoms): 89 to 119 s each on 16 vCPUs (AMD EPYC).", "levels of the glass in our DFT code, once with HSE06 and twice with dielectric-dependent PBE0, 6 runs (114 atoms): 182 to 553 s each on 16 vCPUs (AMD EPYC).", "melt and quench of the insulator on the channel with PET-MAD, 10 runs (251 atoms): 594 to 1,567 s each on 16 vCPUs (AMD EPYC, Intel Xeon).", "r²SCAN relaxation of the stack in our DFT code, 10 runs (251 atoms): 137 to 491 s each on 16 vCPUs (AMD EPYC, Intel Xeon)."]}